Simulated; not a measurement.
{"formula": "YbRh6P4", "space_group": "P-6", "property": "relaxed structure and formation energy", "method": {"name": "r²SCAN", "program": "dft", "known_error": "On compounds other than oxides and halides in our tests, it missed measured formation enthalpies by 0.06 eV per atom and volumes by 1.6% on average."}, "notes": ["A learned potential took the relaxation's first steps, and DFT finished it. No distortion of lower symmetry was looked for, except any that an order of spins or orbitals brings, so the crystal may be unstable against one.", "The values with spin–orbit coupling rest on a further run, with no atom moved and the spins started along c. All the others leave it out.", "The hull is built from a list of measured and predicted phases of these elements, in the same method. Most of those were relaxed by a learned potential and then loosely by DFT, which in a few left the potential's cell as it was.", "In our tests the cohesive energies of 22 transition metals missed by 0.4 eV per atom on average, and a compound carries its elements' errors in proportion.", "The states at the Fermi level are averaged over about 0.1 eV.", "A label such as Rh1 counts that element's sites, in the structure's order.", "The formation energy is relative to fcc Yb, fcc Rh and black P (measured enthalpies usually start from red P or else from white P, which lies higher).", "r²SCAN binds trivalent Yb too weakly, by about 0.6 eV for each Yb atom beyond its usual error, and divalent YbCl₂ by 0.4, in our tests against measurement. It also puts Yb's filled 4f levels too high, which narrows the gap of a compound of divalent Yb or closes it."], "caution": "Some of these results are doubtful; see the notes after them.", "structure": {"cell": {"a": 6.981, "c": 3.699}, "sites": [["Yb", "1a", 0, 0, 0], ["Rh", "3j", 0.5028, 0.0667, 0], ["Rh", "3k", 0.1811, 0.7836, 0.5], ["P", "1c", "1/3", "2/3", 0], ["P", "3k", 0.3699, 0.1748, 0.5]], "relaxed_in": "r²SCAN", "before_relaxation": {"source": "a calculated one from the Materials Project", "space_group": "P-6", "cell": {"a": 7.017, "c": 3.715}, "sites": [["Yb", "1a", 0, 0, 0], ["Rh", "3j", 0.5195, 0.0676, 0], ["Rh", "3k", 0.1894, 0.7936, 0.5], ["P", "1c", "1/3", "2/3", 0], ["P", "3k", 0.3759, 0.1831, 0.5]]}}, "values": {"formation_energy_eV_per_atom": -0.953, "energy_above_hull_meV_per_atom": 35, "cohesive_energy_eV_per_atom": 5.34, "band_gap_eV": 0.0, "states_at_fermi_level_per_eV_per_atom": 0.79, "unenhanced_sommerfeld_coefficient_mJ_per_K2_per_mol_of_atoms": 1.87, "density_g_per_cm3": 9.73, "volume_Å3_per_atom": 14.19, "magnetic_order": "antiferromagnetic", "kind_of_order_is_decided_in_this_method": true, "net_moment_μB_per_formula_unit": 0.0, "formation_energy_with_spin_orbit_eV_per_atom": -0.954, "band_gap_with_spin_orbit_eV": 0.0, "states_at_fermi_level_with_spin_orbit_per_eV_per_atom": 1.23, "dimensions_of_bonding": 3, "is_polar": false, "nearest_neighbours_Å": {"Rh–P": 2.29, "Yb–P": 2.9}, "neighbours": {"Yb": "6 P at 2.90 Å and 9 Rh (6 at 3.03 and 3 at 3.30 Å) [YbP₆ trigonal prism]", "Rh1": "5 P (2 at 2.36, 1 at 2.43 and 2 at 2.70 Å), 6 Rh (4 at 2.82 and 2 at 2.85 Å) and 1 Yb at 3.30 Å", "Rh2": "4 P (1 at 2.29, 1 at 2.37 and 2 at 2.47 Å), 6 Rh (2 at 2.82, 2 at 2.83 and 2 at 2.85 Å) and 2 Yb at 3.03 Å [RhP₄ tetrahedron, angles 97 to 115°]", "P1": "9 Rh (3 at 2.43 and 6 at 2.47 Å)", "P2": "6 Rh (4 at 2.29 to 2.37 and 2 at 2.70 Å) and 2 Yb at 2.90 Å"}, "shortest_distances_of_other_pairs_Å": {"Yb–Yb": 3.7}, "lowest_mixture_of_other_formulas": [{"formula": "Yb5Rh19P12", "space_group": "P-62m", "share_of_atoms": 0.654, "formation_energy_eV_per_atom": -1.077, "structure_is_by_analogy": true}, {"formula": "Rh2P", "space_group": "Fm-3m", "share_of_atoms": 0.255, "formation_energy_eV_per_atom": -0.844, "structure_is_from": "the Materials Project"}, {"formula": "RhP2", "space_group": "P2_1/c", "share_of_atoms": 0.091, "formation_energy_eV_per_atom": -0.741, "structure_is_from": "the Materials Project"}], "energy_above_that_mixture_meV_per_atom": 35}, "notes_on_the_results": {"notes": ["Through its 6 P, Yb shares faces with 2 Yb, edges with 12 Rh, and corners with 12 Rh. Through its 5 P, Rh1 shares edges with 2 Yb and 8 Rh, and corners with 4 Yb and 12 Rh (Rh–P–Rh 120 to 136°). Through its 4 P, Rh2 shares edges with 2 Yb and 6 Rh, and corners with 14 Rh (Rh–P–Rh 97 to 141°).", "Learned potentials relaxed some other structures of this formula and put them higher, and DFT didn't calculate them, so one may still be lower. The nearest is in space group P-6m2, and is estimated to lie about 5 meV per atom higher.", "The relaxed crystal is itself among the listed phases, one from the Materials Project, and the Materials Project or the COD lists a sample in its space group.", "DFT often gives a metal weak moments that the real one lacks, so this one's may not be real.", "Spin–orbit coupling's change in the states at the Fermi level is so large that it may come from a sharp peak in the density of states, and is then unreliable.", "Spin–orbit coupling takes its largest spin moment from 0.31 to 0.20 μB."]}, "run_times": {"relaxation_and_ground_state": ["r²SCAN single point, 6 runs (11 atoms): from 23 s (250 k-points, light settings) to 2.4 min (300 k-points, spin-polarised, light settings) on 4 vCPUs (AMD EPYC), summing to 8.8 min.", "r²SCAN single point, 7 runs (spin-polarised): from 44 s (22 atoms, 5×5×5 k-mesh, light settings) to 5.5 min (22 atoms, 180 k-points, light settings) on 16 vCPUs (AMD EPYC), summing to 18 min.", "r²SCAN single point (44 atoms, 196 k-points, spin-polarised): 22 min on 32 vCPUs (AMD EPYC).", "r²SCAN relaxation (11 atoms, 270 k-points, spin-polarised, 10 steps): 5.5 min on 16 vCPUs (AMD EPYC).", "r²SCAN single point, with its SCF unconverged (44 atoms, 196 k-points, spin-polarised): 11 min on 16 vCPUs (AMD EPYC).", "r²SCAN single point with band energies, with its SCF unconverged (44 atoms, 196 k-points, bands at 78 k-points, spin-polarised): 16 min on 16 vCPUs (AMD EPYC).", "r²SCAN single point with band energies (44 atoms, 196 k-points, bands at 78 k-points, spin-polarised): 49 min on 32 vCPUs (Intel Xeon).", "r²SCAN single point with density of states (44 atoms, 50 k-points, 400-point k-mesh for the density of states, spin-polarised): 68 min on 16 vCPUs (Intel Xeon).", "r²SCAN+SOC single point with density of states, with its SCF unconverged (44 atoms, 50 k-points, 400-point k-mesh for the density of states): 96 min on 16 vCPUs (AMD EPYC).", "r²SCAN+SOC single point with density of states (44 atoms, 50 k-points, 400-point k-mesh for the density of states): 2.7 h on 32 vCPUs (Intel Xeon).", "Together these used 182 vCPU-hours."]}}